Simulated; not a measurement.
{"formula": "Cr2NiRh2", "space_group": "C2/m", "property": "optical response and colour of a metal", "method": {"name": "r²SCAN", "program": "dft", "known_error": "In our tests on 21 metals, its reflectance near 633 nm missed the measured one by 4 percentage points in the median, but by 19 to 28 in copper, TiN and AuAl₂, and in an earlier test by 38 in VN."}, "notes": ["The spectrum is that of independent particles, without local fields or spin–orbit coupling. The free electrons' damping isn't calculated, but taken as 0.1 eV. The transitions between bands are smeared by 0.1 eV, and their lifetimes, which would smooth peaks and dips, are left out.", "A reflectance is a flat surface's at normal incidence, and the colour is that of its mirror reflection in daylight. They and ε are means over polarisations. The film is free-standing and has that mean ε, and the sunlight is AM1.5G. The sphere is far smaller than the wavelength, and a value for a range is a mean over photon energy.", "These are the figures of the magnetic order that is given, and can change much with that order. The plasma energy and colour can be far off if the moments are false.", "The lowest plasmon is taken as the first energy at which ε₁ rises through zero with an ε₂ under 2, or under 5 if that zero is sharp. The strongest peak of energy loss can lie far higher. Over 8 eV ε₁ often grazes zero, so the plasmon can be many eV wide, and another zero could have counted. Its energy hasn't been tested against measurement.", "The remaining notes are on the crystal's structure and ground state.", "r²SCAN puts the magnetic metals Cr, Fe and Co too low in energy beside many of their compounds, so one that has been made can seem unstable, most of all where that element is among its competing phases.", "r²SCAN can give a metal moments that are too large, or that the real one lacks, and can choose the wrong order.", "r²SCAN's large moments on Cr made several metals' volumes over 5% too large in our tests."], "values": {"unscreened_plasma_energy_of_free_electrons_eV": 2.83, "least_unscreened_plasma_energy_over_polarisations_eV": 2.56, "polarisation_of_plasmon_and_onset": "in the direction in which the crystal conducts best", "lowest_plasmon_eV": 9.73, "interband_onset_eV": null, "reflectance_percent": {"450 nm": 67, "550 nm": 70, "633 nm": 70, "650 nm": 71}, "permittivity_at_633_nm": {"ε1": -14, "ε2": 39}, "interband_ε2": {"0.5 eV": 114, "0.75 eV": 87, "1 eV": 76, "1.25 eV": 66, "1.5 eV": 60, "2 eV": 38, "3 eV": 19, "5 eV": 7.3}, "plasmonic_quality_−ε1/ε2_at_633_nm": 0.36, "colour_CIELAB": {"L*": 87, "a*": 0, "b*": 2, "C*": 2}, "sunlight_absorbed_by_an_opaque_piece_percent": 30, "daylight_through_a_10_nm_film_percent": 11, "width_of_hyperbolic_range_eV": 0.0, "absorption_of_a_small_sphere_in_water_um2_per_um3": {"400 to 700 nm": 9.1, "700 to 1350 nm": 2.3}, "mean_interband_ε2_from_800_to_2500_nm": 77}, "structure": {"cell": {"a": 8.262, "b": 3.73, "c": 5.873, "beta": 134.45}, "sites": [["Cr", "4i", 0.2059, 0, 0.612], ["Ni", "2a", 0, 0, 0], ["Rh", "4i", 0.4061, 0, 0.2003]], "relaxed_in": "r²SCAN", "starting_structure": "a calculated one from the Alexandria database"}, "ground_state": {"method": "r²SCAN", "program": "dft", "energy_above_hull_meV_per_atom": 87, "magnetic_order": "antiferromagnetic"}, "notes_on_the_results": {"notes": ["The free electrons' plasma energy is 2.83 eV (3.1 along b, 2.8 at 14° from c and 2.6 at 30° from a). The plasmon is given for light polarised in the direction in which the crystal conducts best. That polarisation's ε₁ first rises through zero at 0.22 eV, but with an ε₂ of 250 that is too damped to count as a plasmon. The lowest zero that is sharp, or has little loss, is the plasmon at 9.73 eV.", "For light polarised in the direction in which the crystal conducts best, the ε₂ of the transitions between bands is already over 1 at 0.3 eV, the lowest energy that is looked at, so no onset is given. A clear window, in which it stays under 1 just above the plasmon, is looked for only where the plasmon lies under 5 eV.", "At 633 nm, depending on the polarisation, the reflectance runs from 69 to 73%, a contrast of 4 points.", "The absorption of a small sphere of it in water has no strong, clear peak between 0.5 and 5 eV, but rises to 69 μm² per μm³ by 5 eV. The sphere's plasmon needs ε₁ near −3.5 and a small ε₂.", "From 1.06 eV to 1.51 eV, ε₁ is negative for one polarisation and positive for another. But to count as hyperbolic it has to be larger in size than ε₂ in both, and no such range is 0.05 eV wide. Within that stretch it comes nearest at 1.34 eV, where ε is −13 + 64i at 5° from a and 14 + 67i nearly perpendicular to the ab plane."]}, "run_times": {"this_property": ["r²SCAN single point with independent-particle optics (5 atoms, 1,296 k-points, 324-point k-mesh for the optics, 88 bands, k·p interpolation between the k-points, spin-polarised): 71 s on 16 vCPUs (Intel Xeon)."]}}